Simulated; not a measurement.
{"formula": "Ba2Zn3As2O2", "space_group": "I4/mmm", "property": "electric field gradients and quadrupole couplings", "method": {"name": "r²SCAN", "program": "dft", "known_error": "In our tests on 74 crystals, 83 quadrupole couplings of various elements lay typically 10% from the measured ones, and within 25% four times in five, though small ones can be far off."}, "notes": ["The gradients are for atoms at rest. Vzz is the tensor's principal value of largest size. A coupling is the size of eQVzz/h, for the isotope's tabulated quadrupole moment Q (Stone, IAEA, INDC(NDS)-0833, 2021). A site's number counts its element's sites in the structure's order.", "The remaining notes are on the crystal's structure and ground state.", "The gap of an oxide of Zn, Cd, In or tetravalent Sn in r²SCAN is often half the real one."], "values": {"sites": {"Ba": {"Vzz_1e21_V_per_m2": -1.63, "asymmetry": 0.0, "isotope": "137Ba", "quadrupole_coupling_size_MHz": 9.28, "highest_NQR_line_MHz": 4.64}, "Zn1": {"Vzz_1e21_V_per_m2": 14.2, "asymmetry": 0.0, "isotope": "67Zn", "quadrupole_coupling_size_MHz": 42.0, "highest_NQR_line_MHz": 12.6}, "Zn2": {"Vzz_1e21_V_per_m2": -0.79, "asymmetry": 0.0, "isotope": "67Zn", "quadrupole_coupling_size_MHz": 2.34, "highest_NQR_line_MHz": 0.702}, "As": {"Vzz_1e21_V_per_m2": 1.8, "asymmetry": 0.0, "Vzz_axis": "along c", "isotope": "75As", "quadrupole_coupling_size_MHz": 13.5, "highest_NQR_line_MHz": 6.77}, "O": {"Vzz_1e21_V_per_m2": 7.7, "asymmetry": 0.51, "isotope": "17O", "quadrupole_coupling_size_MHz": 4.77, "highest_NQR_line_MHz": 1.37}}}, "structure": {"cell": {"a": 4.168, "c": 19.915}, "sites": [["Ba", "4e", 0, 0, 0.4113], ["Zn", "2a", 0, 0, 0], ["Zn", "4d", 0, 0.5, 0.25], ["As", "4e", 0, 0, 0.1753], ["O", "4c", 0, 0.5, 0]], "relaxed_in": "r²SCAN", "starting_structure": "a calculated one from the Materials Project"}, "ground_state": {"method": "r²SCAN", "program": "dft", "energy_above_hull_meV_per_atom": 6, "magnetic_order": "none"}, "notes_on_the_results": {"notes": ["By Löwdin's projections, As's p orbital along the axis of Vzz holds 1.49 electrons, and the two across it 1.47 each on average. These counts move charge from anions to cations, so they compare only between sites with like neighbours, and to about 0.03 electron. So small an imbalance says little about the gradient."]}, "run_times": {"this_property": ["r²SCAN single point with electric field gradients (9 atoms, 243 k-points): 13 s on 4 vCPUs (AMD EPYC).", "r²SCAN single point (9 atoms, 243 k-points): 18 s on 4 vCPUs (AMD EPYC).", "Together these used 2.1 vCPU-minutes."]}}